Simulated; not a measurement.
{"formula": "HfTiNbZn", "space_group": "P4mm", "property": "relaxed structure and formation energy", "method": {"name": "r²SCAN", "program": "dft", "known_error": "On alloys and other crystals with few anions or none in our tests, it missed measured formation enthalpies by 0.05 eV per atom and volumes by 1.5% on average. Its competing phases and elements may have used any of our builds. Put on one zero, their energies agreed within 0.13 meV per atom in nine of ten, but about one magnetic run in fifty ended in another state."}, "notes": ["A learned potential took the relaxation's first steps, and DFT finished it. No distortion of lower symmetry was looked for, except any that an order of spins or orbitals brings, so the crystal may be unstable against one.", "The values with spin–orbit coupling rest on a further run, with no atom moved and the spins started along c. All the others leave it out.", "The hull is built from a list of measured and predicted phases of these elements, in the same method. Most of those were relaxed by a learned potential and then loosely by DFT, which in a few left the potential's cell as it was.", "In our tests the cohesive energies of 22 transition metals missed by 0.4 eV per atom on average, and a compound carries its elements' errors in proportion.", "The states at the Fermi level are averaged over about 0.1 eV.", "Our list of phases has no other structure of this formula, so none was compared."], "caution": "Some of these results are doubtful; see the notes after them.", "values": {"formation_energy_eV_per_atom": -0.083, "energy_above_hull_meV_per_atom": 61, "cohesive_energy_eV_per_atom": 4.82, "band_gap_eV": 0.0, "states_at_fermi_level_per_eV_per_atom": 0.97, "unenhanced_sommerfeld_coefficient_mJ_per_K2_per_mol_of_atoms": 2.28, "density_g_per_cm3": 8.95, "volume_Å3_per_atom": 17.84, "magnetic_order": "antiferromagnetic", "kind_of_order_is_decided_in_this_method": true, "net_moment_μB_per_formula_unit": 0.0, "formation_energy_with_spin_orbit_eV_per_atom": -0.085, "band_gap_with_spin_orbit_eV": 0.0, "states_at_fermi_level_with_spin_orbit_per_eV_per_atom": 0.97, "dimensions_of_bonding": 3, "is_polar": true, "nearest_neighbours_Å": {"Ti–Zn": 2.79, "Ti–Nb": 2.8, "Hf–Zn": 2.91}, "neighbours": {"Hf": "4 Zn at 2.91 Å, 4 Nb at 2.91 Å, 2 Ti at 3.21 and 3.22 Å and 4 Hf at 3.33 Å", "Ti": "4 Zn at 2.79 Å, 4 Nb at 2.80 Å, 2 Hf at 3.21 and 3.22 Å and 4 Ti at 3.33 Å", "Nb": "4 Ti at 2.80 Å, 4 Hf at 2.91 Å, 1 Zn at 3.00 Å and 4 Nb at 3.33 Å", "Zn": "4 Ti at 2.79 Å, 4 Hf at 2.91 Å, 1 Nb at 3.00 Å and 4 Zn at 3.33 Å"}, "lowest_mixture_of_other_formulas": [{"formula": "Hf2Zn", "space_group": "I4/mmm", "share_of_atoms": 0.375, "formation_energy_eV_per_atom": -0.202, "structure_is_from": "the Materials Project"}, {"formula": "Ti2Zn", "space_group": "I4/mmm", "share_of_atoms": 0.375, "formation_energy_eV_per_atom": -0.18, "structure_is_from": "the Materials Project"}, {"formula": "Nb", "share_of_atoms": 0.25}], "energy_above_that_mixture_meV_per_atom": 61}, "structure": {"cell": {"a": 3.332, "c": 6.429}, "sites": [["Hf", "1a", 0, 0, 0], ["Ti", "1a", 0, 0, 0.5008], ["Nb", "1b", 0.5, 0.5, 0.2667], ["Zn", "1b", 0.5, 0.5, 0.7335]], "relaxed_in": "r²SCAN", "before_relaxation": {"source": "a calculated one from the Alexandria database", "space_group": "P4mm", "cell": {"a": 3.363, "c": 6.359}, "sites": [["Hf", "1a", 0, 0, 0], ["Ti", "1a", 0, 0, 0.4947], ["Nb", "1b", 0.5, 0.5, 0.2643], ["Zn", "1b", 0.5, 0.5, 0.7316]]}}, "notes_on_the_results": {"notes": ["The formation energy is relative to hcp Hf, ω-Ti (lower in r²SCAN than its usual form), bcc Nb and hcp Zn.", "Only some starts reach its moments, and DFT often gives such a metal moments that the real one lacks, so this one's may not be real."]}, "run_times": {"relaxation_and_ground_state": ["The learned potential PET-MAD, first guess at the structure, which DFT may not use (4 atoms): 14 s on 4 vCPUs (Intel Xeon).", "r²SCAN single point, 18 runs: from 4 s (4 atoms, 432 k-points, light settings) to 27 s (8 atoms, 256 k-points, spin-polarised, light settings) on 4 vCPUs (AMD EPYC), summing to 3.9 min.", "r²SCAN single point (8 atoms, 1,568 k-points, spin-polarised): 32 s on 16 vCPUs (AMD EPYC).", "r²SCAN relaxation, 3 runs (4 atoms, 512 k-points): from 15 s (6 steps) to 34 s (spin-polarised, 5 steps) on 4 vCPUs, summing to 71 s.", "r²SCAN relaxation, 3 runs: from 19 s (4 atoms, 2,800 k-points, 6 steps) to 29 s (8 atoms, 256 k-points, spin-polarised, 5 steps) on 16 vCPUs (AMD EPYC), summing to 67 s.", "r²SCAN single point with band energies (8 atoms, 1,568 k-points, bands at 153 k-points, spin-polarised): 53 s on 16 vCPUs (AMD EPYC).", "r²SCAN single point with density of states (8 atoms, 147 k-points, 1,176-point k-mesh for the density of states, spin-polarised): 12 s on 16 vCPUs (AMD EPYC).", "r²SCAN+SOC single point with density of states (8 atoms, 147 k-points, 1,176-point k-mesh for the density of states): 37 s on 16 vCPUs (AMD EPYC).", "Together these used 75 vCPU-minutes."]}}